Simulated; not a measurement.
{"formula": "C7H7MnN7O", "space_group": "Cc", "property": "lattice thermal conductivity", "of": {"temperature_K": 300}, "method": {"name": "the phonons' Boltzmann equation with three-phonon, four-phonon and isotope scattering but none by spins, and wave-like tunnelling between branches, on forces from r²SCAN+rVV10", "program": "The DFT code, phono3py 4.13 and FourPhonon 1.3, with our own scripts for the force constants", "known_error": "In our tests near 300 K, some in PBEsol, crystals that were too anharmonic for this method or had imaginary modes came out at 0.3 to 4 times the measured value."}, "notes": ["The forces are those of the antiferromagnetic state that was calculated, at 0 K. Heat that the spins carry is left out, and so is their scattering of phonons. That scattering would lower the lattice's part, above all where the spins are disordered. In our test at 300 K, MnF₂, MnO and MnTe, and NiO and Fe₂O₃ with a U, came out at 0.7 to 1.4 times their measured conductivities, but Cr₂O₃ at 3.4 times.", "An element's sites are numbered in the order in which the structure lists them.", "Wavevectors q are in the reciprocal axes of the conventional cell.", "The remaining notes are on the crystal's structure and ground state.", "r²SCAN makes azides too stable beside N₂. So an azide can seem stable though the real one would release energy by giving off N₂.", "Without a U, the gap in r²SCAN+rVV10 of a compound with moments on an open d shell can be several times too narrow.", "r²SCAN+rVV10 can choose the wrong magnetic order, or give one to a crystal that really has none."], "caution": "Some of these results are doubtful; see the notes after them.", "structure": {"cell": {"a": 11.218, "b": 11.21, "c": 8.487, "beta": 115.63}, "sites": [["Mn", "4a", 0.0006, 0.173, 0.002], ["C", "4a", 0.0941, 0.3964, 0.5924], ["C", "4a", 0.1395, 0.4866, 0.521], ["C", "4a", 0.1601, 0.2878, 0.6313], ["C", "4a", 0.2498, 0.4656, 0.4904], ["C", "4a", 0.2698, 0.2742, 0.597], ["C", "4a", 0.3127, 0.0624, 0.7222], ["C", "4a", 0.35, 0.1632, 0.6388], ["O", "4a", 0.4473, 0.1585, 0.6073], ["N", "4a", 0.0471, 0.0594, 0.3421], ["N", "4a", 0.1018, 0.1153, 0.2762], ["N", "4a", 0.1893, 0.2243, 0.0212], ["N", "4a", 0.2949, 0.2356, 0.1372], ["N", "4a", 0.3133, 0.3617, 0.5265], ["N", "4a", 0.4026, 0.2456, 0.2479], ["N", "4a", 0.4929, 0.5062, 0.4112], ["H", "4a", 0.0097, 0.4102, 0.6204], ["H", "4a", 0.0921, 0.4271, 0.9907], ["H", "4a", 0.1269, 0.2164, 0.6884], ["H", "4a", 0.2143, 0.0285, 0.637], ["H", "4a", 0.2899, 0.466, 0.9366], ["H", "4a", 0.3055, 0.0927, 0.8403], ["H", "4a", 0.3843, -0.0096, 0.7548]], "relaxed_in": "r²SCAN+rVV10", "starting_structure": "a measured one from the Crystallography Open Database"}, "values": {"conductivity_W_per_m_K": null}, "ground_state": {"method": "r²SCAN+rVV10", "program": "dft", "energy_above_hull_meV_per_atom": 319, "magnetic_order": "antiferromagnetic"}, "notes_on_the_results": {"notes": ["The conductivity isn't settled, since the calculation gives its phonons a mean width of 39.0% of their frequencies, counting none as over 100%, which is too wide for the method, whose limit is 8%. That width may be the method's error, since the crystal has stiff bonds, with phonons up to 3219 cm⁻¹, and where such bonds swing, as in a molecular ion, this method can overstate four-phonon scattering. Without four-phonon scattering, whose calculated rates are unsure once they are so high, the mean width would be 4.1%. The fitted force constants give no imaginary phonon.", "The solution itself came to 1.98 W/(m K), as a mean over directions. That and the figures below may be far off, and count as no values. In our tests, crystals that were too anharmonic mostly came out at 0.4 to 0.9 times their measured conductivities, but CuI at 4 times. The force constants were fitted to the forces in 142 randomly displaced supercells, with Born charges found by perturbation theory with PBEsol+U, on the crystal as relaxed in that, with a U of 3.9 eV on Mn.", "By direction, the solution came to 2.35 W/(m K) along a, 2.19 along b and 1.72 along c, and its principal values are 1.35, 2.19 and 2.39. The lowest lies 11° from the normal to a and b.", "The heat capacity is 1.80 MJ/(m³ K). In displacements as large as classical thermal motion's, the cubic forces are 14% of the harmonic ones. The strongest bonds set that figure, which says little of a loosely held atom. Over all the modes, most of which carry little heat, the phonons' widths are on average 39.0% of their frequencies, and would be 4.1% without four-phonon scattering. Four-phonon collisions make 67% of the scattering of those that carry the heat.", "Half of the heat is carried by phonons below 28 cm⁻¹, and nine tenths below 120, in a spectrum that reaches 3219 and whose widest gap runs from 2176 to 3028. Half is carried by free paths of over 2.3 nm, in modes that hold 0.35% of the heat capacity. Half is carried by phonons that are faster than 2.1 km/s, and half by those that live longer than 1.1 ps. These medians follow whichever modes still carry the heat, so more scattering can raise them.", "By frequency, in steps of 20 cm⁻¹ from zero, the shares of the heat are 15, 57, 9, 4, 3, 2, 1, 2 and 2%, with 5% above 180. By branch, counted from the lowest at each wavevector, the first 6 carry 20, 50, 7, 2, 1 and 1%, and the other 132 together 18%.", "These are the 8 modes with the largest shares of the heat on this mesh of 90 wavevectors, each with its number of equivalent wavevectors, its frequency, speed and lifetime, and their joint share: branch 2 at q = (1/3, 0, −1/5), ×2, 28 cm⁻¹, 2.5 km/s, 4.1 ps, 14.0%; branch 2 at q = (0, 1/3, 0), ×2, 26 cm⁻¹, 2.4 km/s, 3.5 ps, 11.4%; branch 2 at q = (0, 0, 1/5), ×2, 19 cm⁻¹, 2.4 km/s, 3.1 ps, 8.2%; branch 2 at q = (0, 1/3, 1/5), ×4, 34 cm⁻¹, 2.3 km/s, 1.1 ps, 5.1%; branch 1 at q = (0, 0, 1/5), ×2, 14 cm⁻¹, 1.7 km/s, 4.1 ps, 5.1%; branch 2 at q = (1/3, 0, 0), ×2, 27 cm⁻¹, 2.3 km/s, 1.2 ps, 3.5%; branch 1 at q = (1/3, 0, −2/5), ×2, 29 cm⁻¹, 2.1 km/s, 1.7 ps, 2.9%; branch 1 at q = (1/3, 1/3, −1/5), ×4, 25 cm⁻¹, 1.7 km/s, 1.0 ps, 2.7%. The modes nearest Γ also stand for the longer waves that the mesh misses, so their shares, and those of the lowest frequencies, depend on the mesh. The four-phonon rates are sampled at random, so the lifetime and share of a mode that is scattered mostly that way can be far off.", "It would be 18% higher without four-phonon scattering, the same with one isotope of each element, and the same by relaxation times. Tunnelling between modes gives 97% of it, or 1.9 W/(m K), which is left out of the shares of the heat above. In grains of 100 nm, whose walls scatter every phonon, it is 1.97 W/(m K), or 99% as much. That includes 1.9 W/(m K) of tunnelling, which was calculated again with the walls' scattering added to the modes' widths. Of the heat in those grains, tunnelling aside, half is carried below 28 cm⁻¹ and nine tenths below 126, and the lowest three branches carry 76%. With tunnelling, the conductivity within such a grain is 2.34 W/(m K) along a, 2.19 along b and 1.72 along c. Tunnelling isn't calculated again for the mean values without four-phonon scattering and with one isotope of each element, but is held at 1.9 W/(m K).", "By the fitted force constants, the lowest optical mode at Γ is 49 cm⁻¹, with 56% of its kinetic energy on C (12% on C1 and 11% on C2) and 28% on N (12% on N6); and the lowest mode of the waves that double the cell, at q = (0, 0, 1/2), is 32 cm⁻¹, with 36% of its kinetic energy on C, 34% on N and 20% on Mn. Under 40 cm⁻¹ the fit can be off by tens of cm⁻¹, and can hide a weak instability. A mode can be low because its atoms are heavy, so these shares needn't show which atom is held most loosely.", "At 300 K its phonons are strongly damped. Heat then also shifts their frequencies, which is left out, and can change the value by a third or more. The widths and the four-phonon share may be too high, and the conductivity too low, since the crystal has stiff bonds, with phonons up to 3219 cm⁻¹, and where such bonds swing, as in a molecular ion, this method can overstate four-phonon scattering. Hydrogen's zero-point motion is large, and its effect on the force constants is left out. In our test, r²SCAN gave LiH 1.5 times its measured conductivity, and NaH 3 times a pressed pellet's.", "In its harmonic spectrum, by frozen waves, a mode at Γ or on the zone's boundary is too soft, beside the calculation's noise, to be sure of its frequency or that it's real."]}, "run_times": {"this_property": ["Drawing of randomly displaced supercells: 17 s on 4 vCPUs (AMD EPYC).", "r²SCAN+rVV10 single point, 146 runs (spin-polarised): from 16 s (138 atoms, 4 k-points) to 2.0 min (230 atoms, 12 k-points) on 16 vCPUs (AMD EPYC), summing to 96 min.", "PBEsol+U single point, 2 runs (46 atoms, spin-polarised): 15 s (24 k-points) and 60 s (84 k-points) on 16 vCPUs (AMD EPYC).", "PBEsol+U relaxation, 2 runs (46 atoms, spin-polarised): 24 s (3×3×3 k-mesh, 2 steps) and 69 s (24 k-points, 14 steps) on 16 vCPUs (AMD EPYC).", "PBEsol+U single point with band energies, 3 runs (46 atoms, 84 k-points, spin-polarised): from 69 s (bands at 30 k-points) to 1.8 min (bands at 97 k-points) on 16 vCPUs (AMD EPYC), summing to 4.4 min.", "PBEsol+U DFPT permittivity and Born charges with their ground state (46 atoms, 36 k-points, further k-points of its own for the field's response, spin-polarised): 2.2 min on 16 vCPUs (AMD EPYC).", "phono3py and FourPhonon, phonon Boltzmann transport with three-phonon scattering and randomly sampled four-phonon processes, after a fit of force constants to given forces (46 atoms, 90 three-phonon q-points): 70 min on 16 vCPUs (Intel Xeon).", "Together these used 47 vCPU-hours."]}}